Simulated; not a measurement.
{"material": "Cr(110) on CaZrO₃(001) (orthorhombic perovskite structure)", "family": "metal films on oxides and halides", "design": {"metal": "Cr(110)", "substrate": "CaZrO3(001)"}, "interface": "Cr(110) on CaZrO₃(001) (orthorhombic perovskite structure)", "metal_structure": "bcc", "model": "A clean film on a clean face, at 0 K. It is strained to a common cell with at least six of its atoms to a layer, and never to a smaller one or a multiple of that, even where the two lattices match, so it usually meets the face at many different sites. The work of adhesion is the work to part them, or twice the metal's surface energy if that is less. The contact angle follows from it by the Young–Dupré equation.", "method": "r²SCAN+rVV10 with PAW at 450 eV, in our DFT code. The learned potential PET-MAD searched for the face's reconstruction and the film's placing, and DFT relaxed the lowest that it found, with the ceramic's lower half held and the film's outer layers rigid. There is no dipole correction. Each material's crystal and surface energy, and an insulator's band edges, were calculated once beforehand, and aren't among this design's timed runs.", "check_against_measurements": {"summary": "The work of adhesion was compared with published wetting, mostly read at second hand (Harding 1970, Ogino 1973, Li 1992, Gladkikh 2015, and others). Nearly all is of liquid drops, whose works were divided by 0.78, the median ratio of the liquids' measured tensions to the calculated surface energies. On 46 pairs, changes were 0.73 J/m² off, against 0.84 for predicting none, but changes of substrate alone were no better than predicting none, and Fe, Co and Ni on silica came out about 1 J/m² too low. So the least change is supported only for a change of metal. A single contact angle, fitted to all pairs, does better, at 0.60. Pairs that reacted in the laboratory were left out, though some are allowed here, such as Ti on MgO. The angle was not scored, and the height and the barrier are unchecked. Three pairs that were found later, on Y₂O₃ and BaTiO₃, were missed by 0.4 to 0.6 J/m², and leave those figures nearly as they are. Only 16 of the listed crystals were compared, so the rest are unchecked, as are films of Sb, Bi and compounds.", "properties": {"work of adhesion": {"bar": "missed, with an error in a change of 0.73 J/m² where at most 0.45 was allowed, and 73% of signs right where 80% were needed", "least_change_taken_as_resolved": "0.8 J/m²"}}, "failed": {"a work of adhesion's change between two substrates": "an error in a change of 0.68 J/m², against a bar of 0.45 and 0.60 for predicting no change"}}, "known_limit": "The work to part is the strained film's, while the metal's surface energy is the unstrained one. The contact angle, the cap on the work of adhesion and any interface energy therefore mix the two, and may be biased where the strain changes the film's area by over 5%, as it does in this cell. The size of that bias wasn't calculated.", "warnings": ["A barrier below about 1 eV may be no barrier at all, since r²SCAN's Fermi level stops near its own conduction edge, which lies up to 0.8 eV below HSE06's.", "This method makes chromium far too magnetic, with 2.4 to 2.8 μB inside test films and a lattice constant of 2.945 Å in our DFT code, and 2.7 μB and 2.950 Å for the crystal in VASP, against a measured 0.62 μB and 2.884 Å (as quoted by Harris-Lee et al. 2021, arXiv:2103.02532). Held nonmagnetic, in cells of other strains, its surface energy was a quarter higher, and its work to part about 0.1 J/m² higher on three oxides and 1.0 higher on one nitride. So its values needn't be real chromium's.", "The pair was screened for reactions by a potential with no spin, which can miss this metal's."], "caution": "Some of these results are doubtful; see the notes after them.", "work_of_adhesion_J_per_m2": 2.0, "work_to_part_J_per_m2": 2.0, "work_to_part_before_sides_relax_J_per_m2": 3.66, "work_to_part_by_PET_MAD_J_per_m2": 1.99, "given_back_as_sides_relax_J_per_m2": {"film": 0.09, "ceramic": 1.57}, "contact_angle_degrees": 111, "metal_surface_energy_J_per_m2": 3.13, "ceramic_surface_energy_mean_of_both_faces_J_per_m2": 1.5, "first_layer_above_highest_ceramic_atom_angstrom": 1.45, "first_layer_to_nearest_ceramic_atom": {"Cr–O": {"least_angstrom": 2.0, "mean_angstrom": 2.26, "film_atoms": 8, "film_atoms_near_the_least": 7, "near_means_within_angstrom": 0.35}, "Cr–Ca": {"least_angstrom": 2.95, "mean_angstrom": 3.3, "film_atoms": 8, "film_atoms_near_the_least": 4, "near_means_within_angstrom": 0.35}, "Cr–Zr": {"least_angstrom": 2.76, "mean_angstrom": 3.21, "film_atoms": 8, "film_atoms_near_the_least": 4, "near_means_within_angstrom": 0.35}}, "in_the_top_angstrom_of_a_cell_of_the_bare_face": "4 O, 2 Ca and 2 Zr", "area_angstrom2": 46.0, "film_principal_strains": [-0.0229, -0.0407], "angle_as_laid_between_film_shortest_in_plane_bond_and_face_shortest_repeat_degrees": 54.2, "k_mesh": [5, 3, 1], "electron_barrier_with_HSE06_edges_eV": 0.9, "ceramic_HSE06_gap_on_its_mesh_eV": 5.66, "barrier_range_over_the_middle_atoms_eV": 0.66, "barrier_definition": "The bulk's HSE06 conduction edge, lined up on the electrostatic potential at the slab's middle atoms, less the slab's r²SCAN+rVV10 Fermi level. The range is the span of those atoms' line-ups. That span is between single sites of a thin, relaxed slab, and isn't the mean's error. In 173 test designs the innermost atoms alone moved the mean by at most about 0.25 eV.", "bulk_HSE06_and_r2SCAN_edges_seconds_on_16_CPUs": 69, "crystals": ["CaZrO₃ is indexed in Pnma, with a = 5.755 Å, b = 7.991 Å, c = 5.565 Å, as DFT relaxed it. It started from the Crystallography Open Database's entry 1532747, which PET-MAD relaxed first."], "structure_relaxed_by_PET_MAD": {"cell_angstrom": [[5.755, 0.0, 0.0], [0.0, 7.991, 0.0], [0.0, 0.0, 28.865]], "elements": ["O", "O", "O", "Ca", "Zr", "Zr", "Ca", "O", "O", "O", "O", "O", "O", "Ca", "Zr", "Zr", "Ca", "O", "O", "O", "O", "O", "O", "Ca", "Zr", "Zr", "Ca", "O", "O", "O", "O", "O", "O", "Ca", "Zr", "Zr", "Ca", "O", "O", "O", "Cr", "Cr", "Cr", "Cr", "Cr", "Cr", "Cr", "Cr", "Cr", "Cr", "Cr", "Cr", "Cr", "Cr", "Cr", "Cr", "Cr", "Cr", "Cr", "Cr", "Cr", "Cr", "Cr", "Cr", "Cr", "Cr", "Cr", "Cr", "Cr", "Cr", "Cr", "Cr"], "positions_angstrom": [[4.909, 3.932, 5.5], [4.909, 0.064, 5.5], [2.657, 5.993, 5.687], [0.242, 1.998, 6.229], [3.162, 7.918, 6.335], [3.162, 4.067, 6.335], [0.3, 5.993, 6.01], [2.628, 1.997, 6.313], [1.221, 4.354, 7.431], [1.222, 7.632, 7.431], [3.927, 4.357, 8.133], [3.927, 7.628, 8.133], [5.479, 1.998, 8.465], [2.573, 5.993, 9.084], [0.063, 0.003, 9.065], [0.062, 3.992, 9.065], [3.201, 1.997, 9.221], [0.223, 5.993, 9.666], [1.729, 3.535, 10.206], [1.729, 0.461, 10.206], [4.632, 3.547, 10.82], [4.628, 0.451, 10.822], [3.141, 5.995, 11.332], [0.31, 1.999, 11.777], [2.902, -0.003, 11.88], [2.905, 3.996, 11.892], [5.54, 5.975, 11.968], [2.681, 1.999, 12.41], [1.226, 4.485, 13.095], [1.209, 7.511, 13.089], [4.093, 4.403, 13.593], [4.047, 7.628, 13.624], [6.015, 2.001, 14.089], [2.562, 5.976, 14.548], [-0.089, 8.054, 14.758], [-0.075, 3.939, 14.783], [2.667, 1.943, 14.666], [5.902, 6.002, 15.478], [1.906, 3.913, 15.887], [1.916, 0.053, 15.889], [4.822, 9.356, 17.317], [4.886, 13.331, 17.217], [7.703, 9.255, 17.443], [7.813, 13.195, 17.422], [6.434, 11.204, 17.362], [6.378, 7.204, 17.228], [3.505, 11.342, 17.214], [3.409, 7.36, 17.246], [4.881, 11.312, 19.275], [4.882, 7.285, 19.252], [7.754, 11.276, 19.322], [7.757, 7.278, 19.288], [6.321, 9.252, 19.284], [6.297, 13.286, 19.252], [3.451, 9.308, 19.25], [3.425, 13.291, 19.234], [4.877, 9.287, 21.282], [4.877, 13.282, 21.282], [7.755, 9.287, 21.282], [7.755, 13.282, 21.282], [6.316, 11.285, 21.282], [6.316, 7.289, 21.282], [3.438, 11.285, 21.282], [3.438, 7.289, 21.282], [4.877, 11.285, 23.364], [4.877, 7.289, 23.364], [7.755, 11.285, 23.364], [7.755, 7.289, 23.364], [6.316, 9.287, 23.364], [6.316, 13.282, 23.364], [3.438, 9.287, 23.364], [3.438, 13.282, 23.364]]}, "structure_relaxed_by_DFT": {"cell_angstrom": [[5.755, 0.0, 0.0], [0.0, 7.991, 0.0], [0.0, 0.0, 28.865]], "elements": ["O", "O", "O", "Ca", "Zr", "Zr", "Ca", "O", "O", "O", "O", "O", "O", "Ca", "Zr", "Zr", "Ca", "O", "O", "O", "O", "O", "O", "Ca", "Zr", "Zr", "Ca", "O", "O", "O", "O", "O", "O", "Ca", "Zr", "Zr", "Ca", "O", "O", "O", "Cr", "Cr", "Cr", "Cr", "Cr", "Cr", "Cr", "Cr", "Cr", "Cr", "Cr", "Cr", "Cr", "Cr", "Cr", "Cr", "Cr", "Cr", "Cr", "Cr", "Cr", "Cr", "Cr", "Cr", "Cr", "Cr", "Cr", "Cr", "Cr", "Cr", "Cr", "Cr"], "positions_angstrom": [[4.909, 3.932, 5.5], [4.909, 0.064, 5.5], [2.657, 5.993, 5.687], [0.242, 1.998, 6.229], [3.162, 7.918, 6.335], [3.162, 4.067, 6.335], [0.3, 5.993, 6.01], [2.628, 1.997, 6.313], [1.221, 4.354, 7.431], [1.222, 7.632, 7.431], [3.927, 4.357, 8.133], [3.927, 7.628, 8.133], [5.479, 1.998, 8.465], [2.573, 5.993, 9.084], [0.063, 0.003, 9.065], [0.062, 3.992, 9.065], [3.201, 1.997, 9.221], [0.223, 5.993, 9.666], [1.729, 3.535, 10.206], [1.729, 0.461, 10.206], [4.635, 3.55, 10.799], [4.631, 0.455, 10.798], [3.151, 5.998, 11.314], [0.334, 2.003, 11.734], [2.914, -0.005, 11.884], [2.914, 4.003, 11.894], [5.531, 5.98, 11.975], [2.692, 2.001, 12.383], [1.225, 4.495, 13.066], [1.211, 7.506, 13.062], [4.08, 4.407, 13.592], [4.048, 7.635, 13.614], [6.028, 2.012, 13.993], [2.526, 5.979, 14.551], [-0.05, 8.089, 14.709], [-0.048, 3.93, 14.739], [2.646, 1.956, 14.648], [5.869, 6.028, 15.42], [1.875, 3.927, 15.854], [1.907, 0.069, 15.836], [4.886, 9.285, 17.312], [4.946, 13.283, 17.23], [7.745, 9.249, 17.443], [7.816, 13.221, 17.42], [6.42, 11.193, 17.348], [6.39, 7.213, 17.239], [3.475, 11.259, 17.211], [3.398, 7.277, 17.235], [4.896, 11.266, 19.403], [4.897, 7.254, 19.391], [7.781, 11.243, 19.462], [7.78, 7.238, 19.442], [6.326, 9.234, 19.435], [6.334, 13.254, 19.42], [3.465, 9.26, 19.424], [3.476, 13.252, 19.404], [4.898, 9.253, 21.536], [4.898, 13.249, 21.536], [7.776, 9.253, 21.536], [7.776, 13.249, 21.536], [6.337, 11.251, 21.536], [6.337, 7.256, 21.536], [3.46, 11.251, 21.536], [3.46, 7.256, 21.536], [4.898, 11.251, 23.619], [4.898, 7.256, 23.619], [7.776, 11.251, 23.619], [7.776, 7.256, 23.619], [6.337, 9.253, 23.619], [6.337, 13.249, 23.619], [3.46, 9.253, 23.619], [3.46, 13.249, 23.619]]}, "notes_on_the_results": {"warnings": ["The ceramic's top, from which the height is taken, is at its highest O, and 0.36 Å above the bare face's. Of the atoms in its outer 1 Å, 3 of 4 O have risen by 0.11 to 0.36 Å, 1 of 4 O has sunk by 0.70 Å and 2 of 2 Ca have sunk by 0.12 to 0.43 Å. The rest have kept their heights within 0.1 Å."]}, "run_times": ["search of a film's placings with PET-MAD (72 atoms): 65 s on 16 vCPUs (AMD EPYC).", "r²SCAN+rVV10 relaxation of a slab in our DFT code, 5 runs (32 to 72 atoms): 66 to 737 s each on 16 vCPUs (AMD EPYC, Intel Xeon).", "r²SCAN+rVV10 levels of a slab in our DFT code (72 atoms): 126 s on 16 vCPUs (AMD EPYC)."]}